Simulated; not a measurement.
{"formula": "Co6Al5Ge", "space_group": "Cmmm", "property": "vacancy", "of": {"defect": "Ge vacancy", "ends_as": "Co on Ge's site beside a vacancy of Co", "charge": 0}, "method": {"name": "r²SCAN supercell, relaxed in a fixed cell", "program": "dft", "known_error": "In 25 pure metals the vacancy's energy was 0.3 eV from the measured one on average and up to 1.1 eV off; no alloy or metallic compound was checked, and of magnetic compounds only two oxides, whose O vacancies were 0.3 and 0.9 eV too high."}, "notes": ["It is in an antiferromagnetic supercell of 96 atoms that repeats every 10.3 Å.", "In the compound the chemical potential of Ge is at most its element's, and wherever it is lower, the vacancy costs less by as much.", "The remaining notes are on the crystal's structure and ground state.", "r²SCAN puts the magnetic metals Cr, Fe and Co too low in energy beside many of their compounds, so one that has been made can seem unstable, most of all where that element is among its competing phases.", "r²SCAN can give a metal moments that are too large, or that the real one lacks, and can choose the wrong order."], "caution": "The crystal's structure or ground state is in some doubt; see the notes after the results.", "values": {"formation_energy_with_its_atom_put_in_its_element_eV": 1.9, "the_same_with_no_atom_moved_eV": 3.01, "element_as": "Ge (space group Fd-3m)", "change_of_net_moment_muB": 2.1}, "structure": {"cell": {"a": 3.999, "b": 12, "c": 5.723}, "sites": [["Co", "4k", 0, 0, 0.2547], ["Co", "8n", 0, 0.3354, 0.2516], ["Al", "2b", 0.5, 0, 0], ["Al", "4i", 0, 0.1671, 0], ["Al", "4j", 0, 0.1699, 0.5], ["Ge", "2c", 0.5, 0, 0.5]], "relaxed_in": "r²SCAN", "starting_structure": "a calculated one from the Alexandria database"}, "ground_state": {"method": "r²SCAN", "program": "dft", "energy_above_hull_meV_per_atom": 9, "magnetic_order": "antiferromagnetic"}, "notes_on_the_results": {"notes": ["Relaxing moves the nearest atoms: 8 Co by between 2.35 Å inwards and 0.02 Å outwards; 6 Al by 0.06 Å inwards on average. One Co atom moves into the empty site and leaves its own, so the defect is an antisite beside a vacancy of Co. The distances that shorten by 0.4 Å or more, to under 3.6 Å, are 2 Co–Co from 2.85 to 2.41 Å, 3 Co–Co from 3.97 to 2.48 Å, 1 Co–Co from 4.87 to 2.53 Å and 3 Al–Co from 4.71 to 2.87 Å.", "A learned potential (PET-OMat) gave DFT its first guess. It also pushed the atoms around this vacancy to look for other minima, and the lowest that it reached in that way led DFT to the form that counts. Such a search can miss a still lower one. Also relaxed: the same site from its first guess, 0.92 eV higher (its largest move is Al's 0.08 Å). That comparison is only on the relaxation's coarser k-points.", "The remaining notes are on the crystal's structure and ground state.", "In its magnetic order, a distortion strains the crystal by up to 1.3%, which is averaged out in the structure that is given."]}, "run_times": {"this_property": ["The learned potential PET-OMat, relaxations of a supercell with a vacancy (95 atoms, 1 defect position): 49 s on 16 vCPUs (AMD EPYC).", "r²SCAN relaxation in a fixed cell, 3 runs (18 k-points, spin-polarised): from 4.7 min (95 atoms, 3 steps) to 7.3 min (96 atoms, 4 steps) on 16 vCPUs (Intel Xeon), summing to 19 min.", "r²SCAN single point, 3 runs (spin-polarised): from 11 s (24 atoms, 72 k-points) to 4.8 min (95 atoms, 18 k-points) on 16 vCPUs, summing to 6.5 min.", "r²SCAN single point (95 atoms, 144 k-points, spin-polarised): 20 min on 32 vCPUs (Intel Xeon).", "Together these used 18 vCPU-hours.", "Its runs, timed or not, include those on the perfect crystal, but not any shared ones behind its element's energy."]}}